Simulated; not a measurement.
{"formula": "Zn2GaCr3Se8", "space_group": "R-3m", "property": "altermagnetism and spin splitting", "method": {"name": "r²SCAN", "program": "dft", "known_error": "Its classing of a given order agreed with a second analysis for all 137 antiferromagnets in our tests, so it is as sure as the calculated order and structure."}, "notes": ["The remaining notes are on the crystal's structure and ground state.", "r²SCAN can choose the wrong magnetic order, or give one to a crystal that really has none."], "caution": "The crystal's structure or ground state is in some doubt; see the notes after the results.", "structure": {"cell": {"a": 7.477, "c": 18.322}, "sites": [["Zn", "6c", 0, 0, 0.376], ["Ga", "3a", 0, 0, 0], ["Cr", "9d", 0.5, 0, 0.5], ["Se", "6c", 0, 0, 0.2411], ["Se", "18h", 0.1551, 0.8449, 0.0879]], "relaxed_in": "r²SCAN", "starting_structure": "a calculated one from the Materials Project"}, "values": {"is_altermagnet": false, "largest_spin_moment_within_a_sphere_μB": 2.9}, "ground_state": {"method": "r²SCAN", "program": "dft", "energy_above_hull_meV_per_atom": 34, "magnetic_order": "antiferromagnetic"}, "notes_on_the_results": {"notes": ["In the calculated order, spins are parallel out to 3.74 Å, and opposed in half of the Cr–Cr pairs at 6.48 Å and in half at 7.48 Å. The real crystal's pattern can be another.", "It isn't an altermagnet, since a translation takes one spin's atoms to the other's, which makes the two spins' bands the same at every k-point. None of the orders that were searched is one.", "The remaining notes are on the crystal's structure and ground state.", "Without a U, the gap in r²SCAN of a compound with moments on an open d shell can be several times too narrow."]}}